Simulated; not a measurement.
{"formula": "SrGa2As2", "space_group": "P2/m", "property": "Seebeck coefficient against doping and temperature", "of": {"carriers": "electrons"}, "method": {"name": "Boltzmann equation at a constant relaxation time, on r²SCAN's bands with spin–orbit coupling", "program": "The DFT code and BoltzTraP2 26.3.1", "known_error": "In our tests on 18 doped crystals with gaps under 1 eV in r²SCAN, it missed 76 measured coefficients by 24 μV/K in the median, and nine in ten by under 100. Our checks add no k-points between the lines that a note describes, so a value can occasionally be off by several times what they show, above all where many bands cross near an edge, as in a supercell."}, "notes": ["Each mass is that of one parabolic band with as many electrons and the same conductivity or Seebeck coefficient. Those are of the electrons alone, and count the undoped crystal's own among them.", "The values without an axis are for grains of all orientations side by side. In so low a symmetry the axes are the conductivity's principal ones, which are found anew at each doping and temperature.", "While one sign of carrier conducts, the coefficient depends on how the relaxation time changes with energy, and not on its length. The second set of values has scattering in proportion to the density of states, which in doped crystals missed measurements by more, nearly always falling short, and sometimes had the wrong sign.", "Doping only moves the Fermi level in the static crystal's bands, which is crude at 10²¹ per cm³. Phonon drag and polarons are left out, and whether the crystal can be so doped or so heated isn't calculated."], "caution": "Some of these results are doubtful; see the notes after them.", "values": {"net_doping_per_cm3": [1e+18, 1e+19, 1e+20, 1e+21], "seebeck_coefficient_microvolt_per_K": {"300 K": [-263, -107, -84, -47], "600 K": [-403, -234, -156, -82], "900 K": [-335, -353, -221, -111]}, "seebeck_coefficient_with_scattering_by_density_of_states_microvolt_per_K": {"300 K": [-204, -50, 34, -15], "600 K": [-298, -116, 12, -6], "900 K": [-304, -192, -37, 2]}, "seebeck_coefficient_by_axis_microvolt_per_K": {"best conducting": {"300 K": [-270, -117, -89, -44], "600 K": [-421, -250, -162, -80], "900 K": [-433, -369, -226, -108]}, "second": {"300 K": [-254, -94, -65, -48], "600 K": [-372, -201, -132, -90], "900 K": [-140, -313, -203, -121]}, "third": {"300 K": [-257, -103, -89, -56], "600 K": [-399, -234, -165, -83], "900 K": [-384, -359, -226, -108]}}, "conductivity_over_relaxation_time_1e18_per_ohm_m_s": {"300 K": [0.18, 1.6, 9.7, 52], "600 K": [0.14, 1.2, 8.5, 50], "900 K": [0.16, 0.9, 7.1, 46]}, "conductivity_over_relaxation_time_by_axis_1e18_per_ohm_m_s": {"best conducting": {"300 K": [0.27, 2.5, 19, 100], "600 K": [0.23, 2.1, 16, 97], "900 K": [0.26, 1.6, 14, 89]}, "second": {"300 K": [0.19, 1.5, 6.4, 35], "600 K": [0.13, 1.1, 5.7, 33], "900 K": [0.15, 0.69, 4.8, 31]}, "third": {"300 K": [0.074, 0.61, 3.6, 19], "600 K": [0.054, 0.48, 3.3, 19], "900 K": [0.066, 0.36, 2.9, 17]}}, "undoped_seebeck_coefficient_microvolt_per_K": {"300 K": -430, "600 K": -224, "900 K": -143}, "undoped_seebeck_coefficient_with_scattering_by_density_of_states_microvolt_per_K": {"300 K": -903, "600 K": -454, "900 K": -264}, "undoped_seebeck_coefficient_by_axis_microvolt_per_K": {"best conducting": {"300 K": -45, "600 K": -430, "900 K": -323}, "second": {"300 K": -781, "600 K": 62, "900 K": 141}, "third": {"300 K": -572, "600 K": -387, "900 K": -348}}, "undoped_conductivity_over_relaxation_time_1e18_per_ohm_m_s": {"300 K": 1.2e-05, "600 K": 0.0097, "900 K": 0.12}, "undoped_conductivity_over_relaxation_time_by_axis_1e18_per_ohm_m_s": {"best conducting": {"300 K": 1.6e-05, "600 K": 0.013, "900 K": 0.18}, "second": {"300 K": 1.5e-05, "600 K": 0.012, "900 K": 0.14}, "third": {"300 K": 5.4e-06, "600 K": 0.0038, "900 K": 0.044}}, "undoped_carriers_of_each_sign_per_cm3": {"300 K": 47000000000000.0, "600 K": 4.9e+16, "900 K": 8.2e+17}, "fermi_level_above_the_conduction_band_bottom_eV": {"300 K": [-0.01, 0.09, 0.26, 0.44], "600 K": [-0.09, 0.04, 0.21, 0.43], "900 K": [-0.21, -0.05, 0.15, 0.41]}, "conductivity_mass_in_electron_masses": {"300 K": [0.16, 0.18, 0.29, 0.54], "600 K": [0.21, 0.23, 0.33, 0.57], "900 K": [0.31, 0.32, 0.4, 0.61]}, "seebeck_mass_in_electron_masses": {"300 K": [0.16, 0.18, 0.63, 1.6], "600 K": [0.25, 0.3, 0.69, 1.4], "900 K": [0.5, 0.54, 0.83, 1.4]}, "highest_power_factor_over_relaxation_time_1e10_W_per_m_K2_s": {"300 K": 12, "600 K": 35, "900 K": 58}, "doping_at_that_power_factor_per_cm3": {"300 K": 8e+20, "600 K": 6e+20, "900 K": 7e+20}, "seebeck_coefficient_at_that_power_factor_microvolt_per_K": {"300 K": -52, "600 K": -100, "900 K": -129}, "with_a_coefficient_of_at_least_100_microvolt_per_K": {"highest_power_factor_over_relaxation_time_1e10_W_per_m_K2_s": {"300 K": 1.8}, "doping_at_that_power_factor_per_cm3": {"300 K": 1e+19}, "seebeck_coefficient_at_that_power_factor_microvolt_per_K": {"300 K": -101}}, "gap_of_these_bands_eV": 0.58}, "structure": {"cell": {"a": 9.621, "b": 4.056, "c": 12.559, "beta": 95.84}, "sites": [["Sr", "1a", 0, 0, 0], ["Sr", "1g", 0.5, 0, 0.5], ["Sr", "2n", 0.2011, 0.5, 0.2758], ["Ga", "2m", 0.1077, 0, 0.5633], ["Ga", "2m", 0.4, 0, 0.0533], ["Ga", "2n", 0.196, 0.5, 0.8238], ["Ga", "2n", 0.3932, 0.5, 0.7198], ["As", "2m", 0.0522, 0, 0.7576], ["As", "2m", 0.4504, 0, 0.2536], ["As", "2n", 0.244, 0.5, 0.0236], ["As", "2n", 0.2594, 0.5, 0.5343]], "relaxed_in": "r²SCAN", "starting_structure": "a calculated one from the Materials Project"}, "ground_state": {"method": "r²SCAN", "program": "dft", "energy_above_hull_meV_per_atom": 0, "magnetic_order": "none"}, "notes_on_the_results": {"notes": ["The undoped crystal's own electrons and holes change the coefficient by 10 μV/K or more up to 10¹⁸ per cm³ at 900 K, and the second set's often at heavier doping and lower temperature too. Those values hang on the gap, and on giving electrons and holes the same relaxation time. r²SCAN usually makes a gap too narrow. HSE06 gives these bands a gap of 0.83 eV.", "The bands have a gap of 0.58 eV, against a gap of 0.59 eV without spin–orbit coupling.", "The sums count the calculated bands' states within 1.2 eV of the band edges, with BoltzTraP2's limit on the Fermi function's argument (fd._FD_XMAX) set to 60. For the second set, our script finds the mean squared velocity at each energy in bins of 0.005 meV, on up to eight randomly shifted k-meshes.", "BoltzTraP2 interpolated the bands from 1,099 k-points that symmetry leaves distinct, and misses further points near the edges by about 1 meV. The crystal's lattice planes lie up to 12.5 Å apart, so each k-point near a band edge was put on a line of 16 across the zone, at right angles to those planes. As a check, the sums were repeated with lines of half as many, and with a Fourier series that is smoother from one line to the next, each time with other random shifts. That changes the given tables of Seebeck coefficients and conductivities by 2% or less, with a coefficient's size taken as at least 86 μV/K and at most 500.", "The undoped values hang on the gap, and the coefficient above all on the assumption that electrons and holes have the same relaxation time. At 300 and 600 K they hold only for a perfect crystal, since a real one's defects can outnumber so few carriers.", "The highest power factor is sought among the dopings of 10¹⁷ to 10²¹ per cm³ that give the coefficient the carriers' own sign, and leave the Fermi level within 0.5 eV of the gap. At 300 K its coefficient is under 100 μV/K in size, so the carriers' own conduction of heat would leave a poor thermoelectric.", "The remaining notes are on the crystal's structure and ground state.", "At its size, the gap in r²SCAN is typically 20 to 40% too narrow, by our tests, and can be under half the real one."]}, "run_times": {"this_property": ["r²SCAN+SOC single point with band energies, 4 runs (20 atoms, 48 k-points): from 50 s (bands at 28 k-points) to 2.5 min (bands at 139 k-points) on 16 vCPUs (AMD EPYC), summing to 7.0 min.", "r²SCAN+SOC single point with band energies, 6 runs (20 atoms, 48 k-points): from 2.3 min to 6.4 min (both of those: bands at 134 k-points) on 16 vCPUs (Intel Xeon), summing to 29 min.", "BoltzTraP2, band interpolation and Boltzmann transport, 3 runs (20 atoms, 12 bands): from 21 s (639 irreducible k-points) to 33 s (1,099 irreducible k-points) on 4 vCPUs (AMD EPYC), summing to 80 s.", "Together these used 9.8 vCPU-hours."]}}